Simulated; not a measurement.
{"formula": "CaInSn2", "space_group": "P4/mmm", "property": "orbital make-up of the electronic states", "method": {"name": "r²SCAN, with Löwdin's projections of the states", "program": "our DFT code", "known_error": "In our tests on 61 crystals, our DFT code and VASP agreed within 0.05 eV on a centre and 1 point on a share nine times in ten, but another choice of orbitals often changes a share by 10 to 60% of itself, and typically moves a centre by 0.1 eV, or by 0.3 for an early metal's d and 0.7 for a metal's p."}, "notes": ["Our DFT code projects the states on free atoms' orbitals, made orthogonal by Löwdin's method, and our own script averages over energy, so counts and shares are approximate.", "A shell's centre is the mean energy of the middle 80% of its filled states, over all its element's atoms, and its marks are the means around their 10% and 90% points. Its count includes its share of the bonds, so a formally empty shell has one too.", "Energies are from the Fermi level, and states are counted down to −17 eV. A shell may have gaps between its marks, so its centre is a mean and needn't be a level. Weight in a distant band can pull a mark far out, and the centre too.", "Densities of states are of both spins, and are converged to about 5%, except beside narrow peaks and in dips. Those at the Fermi level are averaged over about 0.1 eV, so beside a steep edge they take in its tail.", "The rest of the states lies in shells that aren't named, such as most elements' outer s, or in no orbital, as between the atoms. Most metals' empty p shells aren't projected on, so their neighbours' counts and shares take in part of that weight.", "The empty d shell of Ca is projected on for the shares, and not for the counts.", "The d shell of Ca is wide enough to take in part of the neighbours' states, so its weight at the Fermi level can be too high.", "These states are calculated without spin–orbit coupling, which would split In 5p and Sn 5p.", "The remaining notes are on the crystal's structure and ground state.", "r²SCAN puts grey tin, the reference for Sn, about 0.1 eV per atom too far below white tin, the metal (against the real difference in Mehl et al., arXiv:2010.07168). So a metal's formation energy can be about 0.1 eV too high for each Sn atom, as our fit to measured intermetallics also finds, with a wide scatter. That changes its energy above the hull only where elemental Sn is a competing phase."], "structure": {"cell": {"a": 4.791, "c": 4.589}, "sites": [["Ca", "1a", 0, 0, 0], ["In", "1c", 0.5, 0.5, 0], ["Sn", "2e", 0, 0.5, 0.5]], "relaxed_in": "r²SCAN", "starting_structure": "a calculated one from the Alexandria database"}, "values": {"filled_shells": {"In 5s": {"electrons_per_atom": 1.4, "centre_eV": -5.02, "lower_mark_eV": -8.5, "upper_mark_eV": -1.2}, "In 5p": {"electrons_per_atom": 2.0, "centre_eV": -3.32, "lower_mark_eV": -8.4, "upper_mark_eV": -0.6}, "Sn 5s": {"electrons_per_atom": 1.6, "centre_eV": -6.85, "lower_mark_eV": -9.4, "upper_mark_eV": -2.2}, "Sn 5p": {"electrons_per_atom": 2.8, "centre_eV": -2.65, "lower_mark_eV": -6.7, "upper_mark_eV": -0.6}}, "states_at_the_fermi_level_per_eV_per_atom": 0.43, "mean_states_per_eV_per_atom_in_ranges_from_the_fermi_level": {"−1.5 to 0 eV": 0.46, "−0.3 to 0 eV": 0.45, "0 to 0.3 eV": 0.47, "0 to 1.5 eV": 0.43}, "shares_at_the_fermi_level_percent": {"Sn 5p": 43, "In 5p": 21, "Ca 3d": 18, "Sn 5s": 9, "In 5s": 6, "the rest": 4}, "states_at_the_fermi_level_per_eV_per_atom_of_its_element": {"Ca 3d": 0.31, "In 5s": 0.1, "In 5p": 0.36, "Sn 5s": 0.075, "Sn 5p": 0.37}}, "ground_state": {"method": "r²SCAN", "program": "our DFT code", "energy_above_hull_meV_per_atom": 47, "magnetic_order": "none"}, "notes_on_the_results": {"notes": ["Within 1.5 eV of the Fermi level the density of states, per eV and atom and averaged over about 0.1 eV, is highest (0.53) at −0.85 eV. Within 1.5 eV of the Fermi level it is lowest (0.37) at +1.45 eV."]}, "run_times": {"this_property": ["Our DFT code, r²SCAN single point with density of states, 2 runs (4 atoms, 8×8×8 k-mesh, 14×14×14 k-mesh for the density of states): 24 to 26 s each on 4 vCPUs (AMD EPYC).", "Of these, the runs added for the analysis of the shells (methods run: r²SCAN) used 96 vCPU-seconds.", "Of these, the runs added for the analysis of the Fermi level (methods run: r²SCAN) used 1.7 vCPU-minutes.", "A calculation may also rest on runs that weren't added for it."]}}